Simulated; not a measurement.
{"title": "Hydrogen abstraction by a radical, on α-cristobalite SiO₂(101) with 4.9 single silanols per nm²: first Zr(NEtMe)₄ binds at O–H and loses NEtMe as HNEtMe; and in this step the radical H takes a hydrogen from the grafted group's NEtMe", "sort": "hydrogen abstraction by a radical", "process": "Steps of this sort occur in a plasma's half-cycle of atomic layer deposition. These molecules and this surface are one of many combinations that were calculated for comparison, and need not be a working process.", "equation": "O–Zr(NEtMe)₃* + H → O–Zr(NEtMe)₂(NMeCHMe)* + H₂", "notation": "A star marks what is bound to the surface. The atoms before a grafted atom count the surface's hydrogens that its ligands have taken, and it may be bonded to more. NEtMe is ethylmethylamido.", "surface": "α-cristobalite SiO₂(101) with 4.9 single silanols per nm², carrying the product of O–H* + Zr(NEtMe)₄ → O–Zr(NEtMe)₃* + HNEtMe. Its Zr atom is bonded to one O and one OH of the face's own", "molecules": ["Zr(NEtMe)₄, tetrakis(ethylmethylamido)zirconium (TEMAZ)", "H, hydrogen atom"], "series": [{"series": "on α-cristobalite SiO₂(101) with 4.9 single silanols per nm²: first M(NEtMe)₄ binds at O–H and loses NEtMe as HNEtMe; and in this step the radical H takes a hydrogen from the grafted group's NEtMe", "what_changes": "the central atom M", "here": "Zr"}, {"series": "on α-cristobalite SiO₂(101) with 4.9 single silanols per nm²: first ZrL₄ binds at O–H and loses L as HL; and in this step the radical H takes a hydrogen from the grafted group's L", "what_changes": "the ligand L", "here": "NEtMe"}, {"series": "on α-cristobalite SiO₂(101) with 4.9 single silanols per nm²: first Zr(NEtMe)₄ binds at O–H and loses NEtMe as HNEtMe; and in this step the radical R takes a hydrogen from the grafted group's NEtMe", "what_changes": "the radical R", "here": "H"}], "method": {"slab": "The slab was cut from the bulk crystal, with two sheets of tetrahedra. Its lowest layers are held at the bulk's places, and their cut bonds are capped with H. Its top was annealed with the learned potential PET-MAD-S 1.6, and r²SCAN+rVV10 then chose among several forms. The cell has r²SCAN+rVV10's own lattice constants. For this record DFT relaxed all but the 40 held atoms of the slab's 148 (ZrSi₃₂C₉H₃₉N₃O₆₄), in a periodic cell of 12.86 by 12.86 Å at 99° (1.63 nm²) that is 27.5 Å high. Any DFT that went into making the slab beforehand, as for its lattice constants, was done in our DFT code, another plane-wave PAW code.", "dft": "Plane-wave PAW DFT in VASP 6.6.1, with a cutoff of 500 eV, the Γ point alone, Gaussian smearing of 0.01 eV and a dipole correction. Each gas is one molecule in a box, at the same cutoff. The PAW datasets are VASP's C_GW_new, H_GW, N_GW_new, O_GW_new, Si and Zr_sv_GW, whose projectors are applied in real space on slabs. Structures were converged on r²SCAN+rVV10's own forces, to 0.03 eV/Å unless a doubt says otherwise, by our optimiser, in which a learned potential only chooses the next point. Each energy is then a single point from a fresh start, with its total moment held at a whole number. Where a closed shell on a slab had orbitals that polarise easily, or a narrow gap, a start with opposed moments was tried too, and a triplet if that won, if the gap was narrow or, in r²SCAN+rVV10, if one atom had filled and empty levels close together. A molecule with a small gap was tried at other total moments. Other methods began from r²SCAN+rVV10's moments, and on a slab kept an open shell's total. The lowest state is given, and that search can miss a lower one. The values in HSE06-D3(BJ), rev-vdW-DF2 and RPBE are such single points on r²SCAN+rVV10's structures, and not those methods' own minima or saddles. RPBE has no dispersion term, so can put a state that dispersion binds, as it does a large adsorbed molecule, far too high. Short launches in RPBE start each run, seed its spins, and print the charges of r²SCAN+rVV10's orbitals, which they then hold still. Their energies and forces, of which VASP can warn, aren't used.", "search": "The radical was set down by rule at the 2 most open sites, and the path was sought in DFT from there, with no wider search. Each saddle has a negative curvature in DFT, and was followed down on both sides. Another path, or another reaction altogether, may exist.", "zero_point_terms": "They are harmonic, from the vibrations of 9 atoms at and around the reacting bonds, with all the others held. Each is for r²SCAN+rVV10's own states, and needn't suit a method whose value is between others. DFT's are from central differences of 0.03 Å, which soften the turning of an X–H, so that a free H₂'s or HF's reads up to about 200i cm⁻¹. "}, "known_errors": ["This sort of step hasn't been checked against measurements. Where 17 of our saddles' energies from the gas were set against experiments, mostly for small molecules on silicon and metals, r²SCAN+rVV10 was off by 0.38 eV on average (70% of their mean size), and too low in 16. On the same structures the error was 0.30 eV (55%) in rev-vdW-DF2, 0.28 eV (51%) in RPBE. These checks, and any counts of repeated searches, are from calculations in our DFT code, another code. On our DFT code's structures for 81 cases, VASP's barriers and energies differed from that code's by a mean 0.016 eV in r²SCAN+rVV10 (1.4% of their mean size), by 0.009 eV or less in HSE06-D3(BJ) and RPBE (under 1%), and by 0.031 eV in rev-vdW-DF2 (3%). In the 38 quickest of 64 cases that were repeated whole, r²SCAN+rVV10's values differed by a median 0.013 eV (1%). But three of those searches ended with another path or site, and had values up to fourfold, or 1.5 eV, apart.", "In our DFT code, a finer k-mesh moved barriers and reaction energies by under 0.01 eV on average (under 1%), and by 0.17 eV at most.", "Energies are electronic ones, extrapolated to no smearing, with no zero-point, thermal or entropy terms and no spin–orbit coupling. They hold for this slab and coverage, and the slab's size wasn't varied for this case."], "doubts": ["Some of these results are doubtful; see the notes after them."], "reacting_bonds": {"site_and_mechanism": "from a CH₂ bonded to one C and one N", "bonds_to_form": ["H149–H145"], "bonds_to_break": ["C138–H145"]}, "outcome": "One saddle was found on the path.", "values": [{"quantity": "barrier", "definition": "The energy of the saddle less that of the path's start. That minimum lies above the reactants apart in HSE06-D3(BJ), so there the rise from the gas is larger.", "eV": {"r²SCAN+rVV10": 0.02, "HSE06-D3(BJ)": -0.05, "rev-vdW-DF2": 0.05, "RPBE": 0.03}, "agreement": "The slab's 3 methods with dispersion disagree on the sign, and span 0.10 eV.", "zero_point_term_to_add_eV": {"r²SCAN+rVV10": -0.05}}, {"quantity": "saddle's energy from the gas", "definition": "The energy of the saddle less that of the reactants apart. It's negative where the saddle lies below the gas's level.", "eV": {"r²SCAN+rVV10": -0.08, "HSE06-D3(BJ)": 0.0, "rev-vdW-DF2": -0.13, "RPBE": 0.01}, "agreement": "The slab's 3 methods with dispersion span 0.13 eV.", "zero_point_term_to_add_eV": {"r²SCAN+rVV10": 0.03}}, {"quantity": "reverse barrier", "definition": "The energy of the saddle less that of the path's end.", "eV": {"r²SCAN+rVV10": 0.77, "HSE06-D3(BJ)": 0.68, "rev-vdW-DF2": 0.86, "RPBE": 0.95}, "agreement": "The slab's 3 methods with dispersion span 0.18 eV, or 23% of r²SCAN+rVV10's value.", "zero_point_term_to_add_eV": {"r²SCAN+rVV10": 0.1}}, {"quantity": "largest rise", "definition": "Each method's own largest rise from one state to a later one, between the reactants and the products, among the states that it calculated. In r²SCAN+rVV10 it's from the path's end to the products apart.", "eV": {"r²SCAN+rVV10": 0.03, "HSE06-D3(BJ)": 0.05, "rev-vdW-DF2": 0.05, "RPBE": 0.03}, "agreement": "The slab's 3 methods with dispersion span 0.02 eV.", "zero_point_term_to_add_eV": {"r²SCAN+rVV10": -0.02}}, {"quantity": "adsorption energy", "definition": "The energy of the path's start less that of the reactants apart. It's negative where the gas binds, before it reacts. That state is only where the aimed path led, and no other place was searched.", "eV": {"r²SCAN+rVV10": -0.11, "HSE06-D3(BJ)": 0.05, "rev-vdW-DF2": -0.18, "RPBE": -0.03}, "agreement": "The slab's 3 methods with dispersion disagree on the sign, and span 0.23 eV, or 209% of r²SCAN+rVV10's value.", "zero_point_term_to_add_eV": {"r²SCAN+rVV10": 0.07}}, {"quantity": "reaction energy", "definition": "The energy of the products apart less that of the reactants apart. It's negative where the step releases energy. The surface after was relaxed from this path's end, and may not be in its lowest form.", "eV": {"r²SCAN+rVV10": -0.82, "HSE06-D3(BJ)": -0.63, "rev-vdW-DF2": -0.96, "RPBE": -0.98}, "agreement": "The slab's 3 methods with dispersion agree on the sign, and span 0.33 eV, or 40% of r²SCAN+rVV10's value. RPBE, without dispersion, has the same sign as r²SCAN+rVV10.", "zero_point_term_to_add_eV": {"r²SCAN+rVV10": -0.1}}, {"quantity": "reaction energy before anything leaves", "definition": "The energy of the path's end less that of the reactants apart.", "eV": {"r²SCAN+rVV10": -0.85, "HSE06-D3(BJ)": -0.68, "rev-vdW-DF2": -0.99, "RPBE": -0.94}, "agreement": "The slab's 3 methods with dispersion agree on the sign, and span 0.31 eV, or 36% of r²SCAN+rVV10's value. RPBE, without dispersion, has the same sign as r²SCAN+rVV10.", "zero_point_term_to_add_eV": {"r²SCAN+rVV10": -0.07}}, {"quantity": "desorption energy of what leaves", "definition": "The energy of the products apart less that of the path's end. It includes the surface's relaxation afterwards, and no barrier to it was searched for.", "eV": {"r²SCAN+rVV10": 0.03, "HSE06-D3(BJ)": 0.05, "rev-vdW-DF2": 0.03, "RPBE": -0.04}, "agreement": "The slab's 3 methods with dispersion agree on the sign, and span 0.02 eV.", "zero_point_term_to_add_eV": {"r²SCAN+rVV10": -0.02}}], "rate_constants": {"about": "log₁₀ of rates in s⁻¹ over one saddle at one site, by harmonic transition-state theory. Each takes its method's energies, and r²SCAN+rVV10's quantum vibrations of the atoms that the zero-point terms cover, with those under 50 cm⁻¹ raised to that. The spread is that of the methods with dispersion. It isn't the whole error, since tunnelling, other paths, anharmonic motion and the other atoms' entropy are left out. None is given where a barrier is too low for the theory, or from a molecule that the method binds by under 3kT. They haven't been checked against measurements, and aren't rates of growth or etching.", "tables": [{"of": "From the gas over the saddle. It's for a free site and an ideal gas at 1 Torr, and holds while adsorbed molecules mostly desorb again. None is given where they would mostly fill the site.", "rates": [{"celsius": 100, "log10_per_second": {"r²SCAN+rVV10": null, "HSE06-D3(BJ)": 5.0, "rev-vdW-DF2": null, "RPBE": 4.9}}, {"celsius": 200, "log10_per_second": {"r²SCAN+rVV10": null, "HSE06-D3(BJ)": 5.0, "rev-vdW-DF2": null, "RPBE": 4.9}}, {"celsius": 300, "log10_per_second": {"r²SCAN+rVV10": null, "HSE06-D3(BJ)": 5.1, "rev-vdW-DF2": null, "RPBE": 5.0}}, {"celsius": 400, "log10_per_second": {"r²SCAN+rVV10": null, "HSE06-D3(BJ)": 5.1, "rev-vdW-DF2": null, "RPBE": 5.0}}]}]}, "notes": ["A separate search over sites and conformers found no product of this equation alone that lies more than 0.05 eV below this path's.", "HSE06-D3(BJ)'s exact exchange is on VASP's coarser grid (PRECFOCK = Fast). "], "states": {"about": "All of these are r²SCAN+rVV10's, unless a key names another method. An atom's number is its place in the cell, and a bonded neighbour is any atom within about 1.3 times the sum of the covalent radii, which at a saddle can be a mere contact. Energies count from the surface before the step, with any arriving gas far away. An imaginary wavenumber is from DFT's curvature along a direction that the optimiser's model gave, so its size is roughly a lower limit. Stiff vibrations are the harmonic ones above 1300 cm⁻¹, of the atoms around the reacting bonds alone. An atom's moment is that within its Voronoi cell. A slab's gap and edges are those of the whole thin slab at its k-points, surface states and underside included, so they aren't the material's own. Where a molecule has no bound empty level, its LUMO is a state of its box. The dipole is the whole cell's, and is positive where its positive end is on top. Bader's charges are from VASP's smooth valence density, in basins that critic2 found, and in tests lay up to 0.23 e from those of our DFT code (about 6% of Si's, and 10% of H's). ", "in_order": [{"state": "the surface before the step", "is": "a minimum", "lengths_Å": {"C138–H145": 1.1}, "bonded_neighbours_Å": {"C138": "H144 1.10, H145 1.10, N139 1.45, C137 1.52", "H145": "C138 1.10"}, "bader_charges_e": {"C138": 0.42, "H145": -0.01}, "gap_eV": {"r²SCAN+rVV10": 3.58, "HSE06-D3(BJ)": 4.36}, "band_edges_from_the_vacuum_eV": {"r²SCAN+rVV10": {"highest_filled": -4.76, "lowest_empty": -1.18}, "HSE06-D3(BJ)": {"highest_filled": -5.38, "lowest_empty": -1.03}}, "dipole_e_Å": 0.32}, {"state": "the arriving gas", "is": "an atom of H", "bonded_neighbours_Å": {"H149": "none"}, "bader_charges_e": {"H149": 0.0}, "moments_muB": {"molecule": 1.0, "H149": 1.0}}, {"state": "the path's start", "is": "a minimum", "energy_eV": -0.11, "lengths_Å": {"H149–H145": 2.84, "C138–H145": 1.1}, "bonded_neighbours_Å": {"C138": "H144 1.10, H145 1.10, N139 1.45, C137 1.52", "H145": "C138 1.10", "H149": "none"}, "bader_charges_e": {"C138": 0.41, "H145": -0.02, "H149": -0.09}, "moments_muB": {"cell": 1.0, "H149": 0.73}, "gap_eV": {"r²SCAN+rVV10": 2.13, "HSE06-D3(BJ)": 2.93}, "dipole_e_Å": 0.1}, {"state": "the saddle", "is": "a saddle", "energy_eV": -0.08, "lengths_Å": {"H149–H145": 2.06, "C138–H145": 1.11}, "angles_deg": {"C138–H145–H149": 143}, "bonded_neighbours_Å": {"C138": "H144 1.10, H145 1.11, N139 1.44, C137 1.52", "H145": "C138 1.11", "H149": "none"}, "bader_charges_e": {"C138": 0.41, "H145": 0.0, "H149": -0.04}, "moments_muB": {"cell": 1.0, "H149": 0.86}, "gap_eV": {"r²SCAN+rVV10": 1.92, "HSE06-D3(BJ)": 3.19}, "dipole_e_Å": 0.26}, {"state": "the path's end", "is": "a minimum", "energy_eV": -0.85, "lengths_Å": {"H149–H145": 0.75, "C138–H145": 2.8}, "bonded_neighbours_Å": {"C138": "H144 1.09, N139 1.35, C137 1.48", "H145": "H149 0.75", "H149": "H145 0.75"}, "bader_charges_e": {"C138": 0.45, "H145": 0.01, "H149": -0.02}, "moments_muB": {"cell": 1.0, "C138": 0.5, "Zr112": 0.2}, "gap_eV": {"r²SCAN+rVV10": 1.5, "HSE06-D3(BJ)": 2.12}, "dipole_e_Å": 0.35}, {"state": "the surface after the step", "is": "a minimum", "stiff_vibrations_per_cm": [1381, 1419, 1449, 1467, 2960, 2999, 3112, 3138], "bonded_neighbours_Å": {"C138": "H144 1.09, N139 1.35, C137 1.48"}, "bader_charges_e": {"C138": 0.51}, "moments_muB": {"cell": 1.0, "C138": 0.51, "Zr112": 0.2}, "gap_eV": {"r²SCAN+rVV10": 1.53, "HSE06-D3(BJ)": 2.14}, "band_edges_from_the_vacuum_eV": {"r²SCAN+rVV10": {"highest_filled": -3.12, "lowest_empty": -1.59}, "HSE06-D3(BJ)": {"highest_filled": -3.48, "lowest_empty": -1.33}}, "dipole_e_Å": 0.39}, {"state": "the leaving gas", "is": "a molecule of H₂", "lengths_Å": {"H149–H145": 0.74}, "stiff_vibrations_per_cm": [4380], "bonded_neighbours_Å": {"H145": "H149 0.74", "H149": "H145 0.74"}, "bader_charges_e": {"H145": 0.0, "H149": 0.0}, "homo_lumo_gap_eV": {"r²SCAN+rVV10": 10.87, "HSE06-D3(BJ)": 11.46}}]}, "structures": {"about": "Positions in Å of the reacting groups and the atoms that hold them, with the vacuum along +z. The slab is periodic in its plane, so two bonded atoms may be printed a cell apart. The minima and saddles are r²SCAN+rVV10's.", "the path's start": "C137 2.44 8.46 15.74; C138 3.47 9.00 16.72; N139 3.59 10.44 16.62; H144 4.44 8.52 16.54; H145 3.18 8.73 17.76; H149 3.72 10.56 19.86", "the saddle": "C137 2.39 8.43 15.80; C138 3.45 8.99 16.72; N139 3.57 10.43 16.58; H144 4.42 8.51 16.52; H145 3.20 8.76 17.78; H149 3.44 9.44 19.72", "the path's end": "C137 2.51 8.35 15.80; C138 3.47 9.05 16.68; N139 3.51 10.40 16.65; H144 4.19 8.51 17.28; H145 1.80 8.19 18.76; H149 1.31 7.97 19.28"}, "notes_on_the_results": {"doubts": ["At the saddle none of the step's own bonds is clearly forming or breaking: each is either well beyond a bond's length or little changed by the unstable mode, in which H149 moves most. So it's either a very loose saddle or that of another motion on the way, such as a group's turning. Values that rest on it are this path's, and a better path may lie lower."]}, "run_times": ["search for the lowest product with the learned potential PET-MAD and D3(BJ), 2 runs (149 to 161 atoms): 904 to 1,404 s each on 16 vCPUs (AMD EPYC).", "first guesses at the step's saddles with the learned potential PET-MAD and D3(BJ) (161 atoms): 846 s on 16 vCPUs (AMD EPYC).", "relaxations with a learned potential, and not DFT (148 atoms): 65 s on one shared H100.", "checks of the proposed structures with the learned potential PET-MAD and D3(BJ) (161 atoms): 88 s on 8 vCPUs (AMD EPYC).", "r²SCAN+rVV10 relaxation in VASP, with the learned potential PET-MAD choosing the steps (112 atoms): 765 s on 16 vCPUs (AMD EPYC).", "r²SCAN+rVV10 single point in VASP, after a rough start in RPBE, 14 runs (112 to 149 atoms): 283 to 1,881 s each on 32 vCPUs (AMD EPYC, Intel Xeon).", "r²SCAN+rVV10 relaxation of a molecule in VASP, with the learned potential PET-MAD choosing the steps, 3 runs (1 to 49 atoms): 61 to 4,454 s each on 8 vCPUs (AMD EPYC).", "r²SCAN+rVV10 single point of a molecule in VASP, after a rough start in RPBE, 3 runs (1 to 49 atoms): 93 to 6,164 s each on 8 vCPUs (AMD EPYC, Intel Xeon).", "r²SCAN+rVV10 relaxation in VASP, with the learned potential PET-MAD choosing the steps, 10 runs (147 to 148 atoms): 612 to 4,766 s each on 32 vCPUs (AMD EPYC, Intel Xeon).", "r²SCAN+rVV10 search for saddles and their ends in VASP, with the learned potential PET-MAD choosing the steps (149 atoms): 25,248 s on 32 vCPUs (AMD EPYC).", "rev-vdW-DF2 single point of a molecule in VASP, after a rough start in RPBE, 2 runs (1 to 2 atoms): 35 to 63 s each on 8 vCPUs (Intel Xeon).", "RPBE single point of a molecule in VASP, after a rough start in RPBE, 2 runs (1 to 2 atoms): 21 to 33 s each on 8 vCPUs (Intel Xeon).", "HSE06-D3(BJ) single point of a molecule in VASP, after a rough start in RPBE, 2 runs (1 to 2 atoms): 24 to 40 s each on 8 vCPUs (Intel Xeon).", "rev-vdW-DF2 single point in VASP, after a rough start in RPBE, 5 runs (147 to 149 atoms): 472 to 936 s each on 16 vCPUs (AMD EPYC, Intel Xeon).", "RPBE single point in VASP, after a rough start in RPBE, 5 runs (147 to 149 atoms): 383 to 711 s each on 16 vCPUs (AMD EPYC, Intel Xeon).", "HSE06-D3(BJ) single point in VASP, after a rough start in RPBE, 5 runs (147 to 149 atoms): 1,310 to 2,302 s each on 32 vCPUs (AMD EPYC, Intel Xeon).", "r²SCAN+rVV10 force constants by finite differences in VASP, 5 runs (147 to 149 atoms): 5,486 to 15,352 s each on 32 vCPUs (AMD EPYC, Intel Xeon).", "r²SCAN+rVV10 force constants by finite differences in VASP, 2 runs (1 to 2 atoms): 250 to 332 s each on 8 vCPUs (AMD EPYC, Intel Xeon)."]}